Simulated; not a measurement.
{"formula": "Hf4VSn3", "space_group": "I4/mcm", "property": "magnetocrystalline anisotropy and orbital moments", "method": {"name": "r²SCAN with spin–orbit coupling, in the projected form, by second variation, summed by tetrahedra", "program": "dft", "known_error": "On 20 ferromagnetic metals in our tests, given their measured structures and orders, it had the measured easy direction for 16 and the anisotropy constant within a factor of two for 10, but another order can reverse its sign. r²SCAN has no unique form for spins that can tilt. On 60 random magnets with small cells, in the DFT code but with smearing, older PAW data and coarser k-meshes, the spin–orbit part in its multicollinear form, which we trust less, differed from the projected form's by a median of 21%, and had the other sign for 6. In the projected form, second variation came within 10% of self-consistent runs for 56 of the 58 of those that had both."}, "notes": ["With so heavy an element, second variation can be a third off a self-consistent result.", "The anisotropy is for 0 K, and includes the dipolar energy. We haven't tested the orbital moments against measurements.", "The remaining notes are on the crystal's structure and ground state.", "r²SCAN can give a metal moments that are too large, or that the real one lacks, and can choose the wrong order."], "structure": {"cell": {"a": 10.99, "c": 5.514}, "sites": [["Hf", "16k", 0.0803, 0.2237, 0], ["V", "4b", 0, 0.5, 0.25], ["Sn", "4a", 0, 0, 0.25], ["Sn", "8h", 0.1575, 0.6575, 0]], "relaxed_in": "r²SCAN", "starting_structure": "a calculated one from the Alexandria database"}, "values": {"anisotropy_constant_MJ_per_m3": 1.06, "anisotropy_energy_meV_per_magnetic_atom": 1.1, "easy_axis": "c", "direction_is_clear_of_the_k_point_error": true, "orbital_moments_μB": {"spins along c": {"V": -0.14}, "spins along a": {"V": -0.084}}}, "ground_state": {"method": "r²SCAN", "program": "dft", "energy_above_hull_meV_per_atom": 56, "magnetic_order": "antiferromagnetic"}, "notes_on_the_results": {"notes": ["In the calculated order, spins are opposed in all of the V–V pairs at 2.76 Å. The real crystal's pattern can be another.", "Spin–orbit coupling is added to the collinear state by second variation. In r²SCAN the spin moments within atomic spheres are V ±1.92 μB.", "The easy axis is c. Spins at right angles to it, along a, cost 1.10 meV per magnetic atom more, so K = 1.06 MJ/m³, to within about 0.13 from the k-points and how they are summed.", "In meV per magnetic atom, the energy along a less that along c is made of +0.86 from spin–orbit coupling in second variation with smearing, +0.27 from removing the smearing and −0.03 from the dipolar fields between the atoms (without a sample's shape). Half the change in each element's spin–orbit energy is Hf +0.74, V +0.07, Sn +0.02. That splits what two elements cause together equally between them, and would add up to the first part if second order were exact.", "Orbital moments are means over a site's atoms, projected on orthogonalised (Löwdin) atomic orbitals, in second variation, and positive where parallel to the atom's spin.", "The dipolar part is summed over the spin density of the run without spin–orbit coupling. It leaves out each atom's field on itself, taking an atom to be all the points that lie nearest to it.", "In its projected form, r²SCAN sees the spin density only along the direction that is being tested, so a tilt of the spins away from that direction has no exchange field.", "The finest k-mesh has 5,184 points. The directions' energies are summed on it by tetrahedra, which have no smearing but converge more slowly with the k-mesh. The density, the spin and orbital moments and the elements' shares have a Gaussian smearing of 0.1 eV. The PAW data and the cutoff, of 429 eV, are the defaults of the DFT code."]}, "run_times": {"this_property": ["r²SCAN single point (16 atoms, 192 k-points, spin-polarised): 77 s on 8 vCPUs (Intel Xeon).", "NumPy and SciPy, dipolar sum over the spin density: 10 s on 8 vCPUs (Intel Xeon).", "r²SCAN single point with force-theorem magnetic anisotropy, continued from the converged state, 2 runs (16 atoms, 192 k-points, spin-polarised): 15 min (1,536-point k-mesh for the non-self-consistent bands) and 34 min (5,184-point k-mesh for the non-self-consistent bands) on 8 vCPUs (Intel Xeon).", "Together these used 6.7 vCPU-hours."]}}